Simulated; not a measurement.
{"reaction": "[Bi(H₂O)₈]³⁺ + C₂H₂N₃⁻ ⇌ [Bi(C₂H₃N₃)(OH)(H₂O)₆]²⁺ + H₂O", "what": "Binding of C₂H₂N₃⁻, to give Bi(III) with 1 × 1,2,4-triazole, at a net charge of +2", "ligand": {"name": "1,2,4-triazole", "as_a_neutral_molecule": "C₂H₃N₃", "SMILES_without_its_movable_protons,_and_with_its_donors_numbered": "c1[n:3]c[n-:1][n:2]1"}, "about": "An equilibrium in water at 25 °C and infinite dilution, of the sort that decides what wet etches, cleans and polishes dissolve and keep in solution. A complex here has one central atom, and is given in its lowest form found, with whatever number of bound waters that has. Ions and ligands are crossed to fill series, so many of these species would really precipitate, polymerise or react further, or form too slowly to be seen, and none of that is considered.", "series": ["Binding of C₂H₂N₃⁻, to give M(III) with 1 × 1,2,4-triazole, at a net charge of +2", "Binding of L, with a charge of −1, to give Bi(III) with 1 × L, at a net charge of +2", "Binding of C₂H₂N₃⁻, to give Bi(III) with n × 1,2,4-triazole, at a net charge of +3 − n"], "method": {"solvent": "There are two models of the water, both inside a continuum. The fuller one gives each solute 12 explicit outer waters, beyond any that are bound to its centre. The other has no outer waters. The continuum has no hydrogen bonds, and hydrates small or highly charged ions too weakly, so without outer waters a reaction that neutralises charge is often too favourable by many powers of ten.", "structures": "The learned potential OrbMol-v2, with a cheap continuum and corrections from DFT, searched the number of bound waters, the donors, the protons' places, the shape and the conformation. The lowest forms were then relaxed in B3LYP-D4 by PySCF, in C-PCM water with SMD's radii, with def2-SVP on H to F, def2-TZVP on heavier atoms (less the main groups' f functions), and diffuse functions on N, chalcogens and halogens. They were ranked by their free energy in ωB97M-V, the main method, less 8 kJ/mol for each bound water, which is our estimate of its gain from outer waters. The lowest was given outer waters, as were any close second and any likely form with one or two more bound waters, which may last only among outer ones. The lowest of those was then taken, by that method and the potential's vibrations, or by DFT's own where those were in doubt. It's used in every method. The model with no outer waters uses the form from which that cluster was begun, which needn't be its own lowest. Except under its clusters, a species is described below as it is with no outer waters.", "outer_waters": "The learned potential searched about 250 arrangements of the outer waters on that form, and B3LYP-D4 relaxed the whole of the likeliest cluster in which the solute keeps its protons and ligands. Its vibrations are from one-sided differences of DFT's forces, less the potential's estimate of their anharmonic error. A solute X has the chemical potential of X(H₂O)₁₂, less that of (H₂O)₁₂ at a twelfth of the liquid's concentration. One minimum so stands for the liquid's many arrangements. Bound waters may come off as it relaxes, which leaves more than 12 outer ones, and those further ones are subtracted at water's own chemical potential. The solute's conformation isn't searched again among the waters, so it may keep an inner hydrogen bond that they would really open. A free ligand, or an ion with only water's ligands, usually has the mean of two or three independent searches. Any CCSD(T) value with outer waters is ωB97M-V's, plus what CCSD(T) changes in the reaction without them, in which each proton is for this counted as H₃O⁺ less H₂O. There is none if a species has another form among the waters.", "free_energies": "All methods share the terms for nuclear motion: a rigid rotor with B3LYP-D4's unscaled harmonic vibrations, from differences of its forces, with Grimme's free-rotor entropy for modes under about 100 cm⁻¹. Small imaginary wavenumbers, which waters' nearly free turns often give, count as real. The terms include the spin's multiplicity and the symmetry number, which for a complex and its clusters is that of its donors on the nearest ideal polyhedron, halved if it's chiral and its ligand isn't. A linear complex has the whole molecule's, if that is larger. Other forms, conformers and orbital degeneracy aren't counted. Solutes are at 1 mol/L, and water is the pure liquid.", "energies": "Final energies are single points by PySCF, in the def2-TZVPD basis with density fitting, in SMD's continuum of water at 25 °C, with SMD18's radii for Br and I and at least 2 Å for each metal. Elements past Kr have def2's scalar-relativistic core potentials, and there is no other relativity, no spin–orbit coupling and no counterpoise correction. The second continuum is C-PCM, with 1.2 times the van der Waals radii (1.32 Å for H, and at least 2.4 Å for metals) and no surface tensions. The values in a vacuum are on the same structures. There most ions with two or more negative charges don't bind their last electrons, which only the basis holds in. CCSD(T) is a composite estimate of its basis limit in a vacuum, with ωB97M-V's solvation energy added: Hartree–Fock in quadruple zeta, MP2's correlation extrapolated from triple and quadruple zeta (both by PySCF), and Psi4's DLPNO-CCSD(T) less its local MP2 in triple zeta, with its normal cut-offs, but for a tight one on pairs and looser ones on triples. The bases are jun-cc-pV(n+d)Z for H, B to F and Al to Cl, cc-pwCVnZ for the d block, and aug-cc-pwCVnZ less its highest diffuse shell for the heavier p block, with core potentials from Cu on. The d block's outer cores and the heavier p block's d shells are correlated, and other cores are frozen. On 14 small reactions of ours, the local approximation was 0.014 eV (0.6% of their mean size) from canonical CCSD(T) on average, and at most 0.04 eV (3%), and bound every complex a little too weakly.", "water": "With outer waters, a water molecule's chemical potential is the step from (H₂O)₁₂ to (H₂O)₁₃, by the means of about 16 searches of each. Without them, it's that of one molecule in the continuum, at 55.34 mol/L.", "properties": "Charges, spins and Wiberg's bond orders are of ωB97M-V's orbitals in SMD, in intrinsic atomic orbitals that are built on the free atoms' Hartree–Fock orbitals. The frontier levels are that calculation's too, where the lowest empty one is often a diffuse state, and the dipole is about the centre of mass.", "tests": "Of 464 species that were searched again with twice the starts, 13 came out over 14 kJ/mol lower with outer waters, which is 2.5 powers of ten in a constant, and 13 as much higher. The largest fall was 25 kJ/mol. Of 925 searches of outer waters on ions that had several, 1 ended over 25 kJ/mol above their middle one, or the lower of two. Such a stray is left out, but wouldn't be noticed in a complex with a ligand, which nearly always has only one. In 189 reactions with no outer waters, ωB97M-V/def2-QZVPPD was 2.9 kJ/mol from the main method on average (4.2% of their free energies' mean size). In 189 reactions with no outer waters, ωB97M-V by Psi4 was 0.9 kJ/mol from the main method on average (1.3% of their free energies' mean size).", "runs": "The runs below include those on rival forms, whose warnings needn't apply to the forms that are used."}, "results": [{"model": "with 12 outer waters", "equation": "[Bi(H₂O)₈]³⁺ + C₂H₂N₃⁻ ⇌ [Bi(C₂H₃N₃)(OH)(H₂O)₆]²⁺ + H₂O", "known_error": "Against 553 binding constants that were measured, or follow from measured constants, ωB97M-V's values with 12 outer waters were 2.5 powers of ten off on average (50% of their mean size), with a mean error of +1.8. The other methods' average misses were: PBE0-D3(BJ) 3.3, r²SCAN-D4 2.9, CCSD(T) 2.5 (on 131). Between like-charged cases that differ only in the ion or the ligand, the 2741 changes were off by 67% of their measured mean size, and 92% of the 1754 of a power of ten or more had the right sign. Within one oxidation state, the 2708 changes were off by 67% of their measured mean size, and 92% of the 1736 of a power of ten or more had the right sign. The check of ωB97M-V, whose marks were 2 powers of ten, 50% and 85%, was missed. For the 270 with a ligand that we class, like this one, as binding by one donor, the mean error was +0.3, with a standard deviation of 1.9. For the 51 with this case's charges, the mean error was +0.3, with a standard deviation of 2.1. For the 3 with this ion, the mean error was +3.4. Too few have this ligand to give an error for those.", "scatter": "Independent searches of one solute's outer waters scatter by about 6 kJ/mol, which here is a standard deviation of about 1.4 in the value.", "log₁₀ K of binding": {"ωB97M-V": 10.0, "PBE0-D3(BJ)": 9.9, "r²SCAN-D4": 9.4}, "agreement": "The 3 methods agree in sign, and span 0.6, or 6% of ωB97M-V's value. They share the structures and the model of the water, whose errors aren't in that spread."}, {"model": "with no outer waters", "equation": "[Bi(H₂O)₈]³⁺ + C₂H₂N₃⁻ ⇌ [Bi(C₂H₃N₃)(OH)(H₂O)₄]²⁺ + 3 H₂O", "known_error": "Against 553 binding constants that were measured, or follow from measured constants, ωB97M-V's values with no outer waters were 9.3 powers of ten off on average (185% of their mean size), with a mean error of +9.3. The other methods' average misses were: PBE0-D3(BJ) 10.0, r²SCAN-D4 10.1, LC-ωPBE-D3(BJ) 10.4, CCSD(T) 9.1 (on 188). Between like-charged cases that differ only in the ion or the ligand, the 2741 changes were off by 121% of their measured mean size, and 93% of the 1754 of a power of ten or more had the right sign. Within one oxidation state, the 2708 changes were off by 120% of their measured mean size, and 93% of the 1736 of a power of ten or more had the right sign. The check of ωB97M-V, whose marks were 2 powers of ten, 50% and 85%, was missed. For the 270 with a ligand that we class, like this one, as binding by one donor, the mean error was +6.9, with a standard deviation of 5.1. For the 51 with this case's charges, the mean error was +10.5, with a standard deviation of 5.4. For the 3 with this ion, the mean error was +9.9. Too few have this ligand to give an error for those.", "log₁₀ K of binding": {"ωB97M-V": 15.9, "PBE0-D3(BJ)": 17.3, "r²SCAN-D4": 15.7, "LC-ωPBE-D3(BJ)": 18.8, "CCSD(T)": 18.3}, "agreement": "The 5 methods agree in sign, and span 3.1, or 19% of ωB97M-V's value. They share the structures and the model of the water, whose errors aren't in that spread.", "in_another_continuum": {"ωB97M-V in C-PCM": 21.9}}], "free_energy's_parts_kJ_per_mol": {"ωB97M-V energy in a vacuum": -1227.5, "ωB97M-V SMD solvation": 1165.2, "B3LYP-D4 nuclear motion, with spin and symmetry": -28.6, "total with no outer waters": -90.9, "ωB97M-V change to the model with outer waters": 33.6, "total with 12 outer waters": -57.3}, "species": [{"species": "[Bi(H₂O)₈]³⁺", "spin": "singlet", "coordination_number": 8, "shape": "square antiprismatic", "bonds_to_the_centre": [{"donor": "H₂O", "B3LYP-D4_lengths_Å": [2.504, 2.509, 2.511, 2.514, 2.514, 2.516, 2.525, 2.53], "ωB97M-V_bond_orders": [0.24, 0.24, 0.23, 0.23, 0.23, 0.23, 0.23, 0.23]}], "ωB97M-V_charges_e": {"Bi": 1.86, "H₂O, on average": 0.14}, "most_positive_proton": {"on": "O", "ωB97M-V_charge_e": 0.435, "B3LYP-D4_bond_length_Å": 0.972}, "ωB97M-V_levels_eV": {"highest filled": -11.112, "lowest empty": 0.342}, "ωB97M-V_dipole_D": 4.78, "ωB97M-V_SMD_solvation_energy_kJ_per_mol": -1848.2, "CCSD_T1_diagnostic": 0.0111, "B3LYP-D4_zero_point_energy_kJ_per_mol": 506.8, "B3LYP-D4_symmetric_stretch_of_the_bonds_to_the_centre_cm⁻¹": 307, "symmetry_number": 8, "searched": {"relaxations by the learned potential": 264, "constitutions ranked by DFT": 14, "forms that DFT began to relax": 6}, "other_forms": [{"form": "[Bi(H₂O)₉]³⁺", "spin": "singlet", "shape": "tricapped trigonal prismatic", "donors": {"H₂O": 9}, "free_energy_above_it_with_no_outer_waters_kJ_per_mol": {"ωB97M-V": 1.1, "PBE0-D3(BJ)": 6.5, "r²SCAN-D4": 0.2, "LC-ωPBE-D3(BJ)": 7.2}}, {"form": "[Bi(H₂O)₇]³⁺", "spin": "singlet", "shape": "capped trigonal prismatic", "donors": {"H₂O": 7}, "free_energy_above_it_with_no_outer_waters_kJ_per_mol": {"ωB97M-V": 16.7, "PBE0-D3(BJ)": 12.4, "r²SCAN-D4": 18.5, "LC-ωPBE-D3(BJ)": 12.3}}], "forms_compared_with_outer_waters": {"about": "Each is from its own search, and as DFT left it. Their free energies are by ωB97M-V and the learned potential's vibrations, and are unsure by about 10 kJ/mol. ", "forms": [{"form": "[Bi(H₂O)₈]³⁺", "spin": "singlet", "shape": "square antiprismatic", "donors": {"H₂O": 8}, "free_energy_kJ_per_mol": 0}, {"form": "[Bi(H₂O)₈]³⁺", "spin": "singlet", "shape": "dodecahedral", "donors": {"H₂O": 8}, "free_energy_kJ_per_mol": 7}]}, "its_clusters_with_outer_waters": [{"hydrogen_bonds_given_to_the_outer_waters": 15, "hydrogen_bonds_taken_from_them": 6, "ωB97M-V_charge_on_them_e": 0.73, "B3LYP-D4_bonds_to_the_centre_Å": {"H₂O": [2.469, 2.471, 2.498, 2.564, 2.564, 2.583, 2.588, 2.599]}, "ωB97M-V_chemical_potential_less_that_with_no_outer_waters_kJ_per_mol": -25.7}, {"hydrogen_bonds_given_to_the_outer_waters": 16, "hydrogen_bonds_taken_from_them": 6, "ωB97M-V_charge_on_them_e": 0.73, "B3LYP-D4_bonds_to_the_centre_Å": {"H₂O": [2.464, 2.497, 2.508, 2.54, 2.566, 2.571, 2.582, 2.61]}, "ωB97M-V_chemical_potential_less_that_with_no_outer_waters_kJ_per_mol": -30.3}]}, {"species": "C₂H₂N₃⁻", "spin": "singlet", "ωB97M-V_most_negative_donor's_charge_e": -0.59, "ωB97M-V_levels_eV": {"highest filled": -8.718, "lowest empty": 1.542}, "ωB97M-V_dipole_D": 2.23, "ωB97M-V_SMD_solvation_energy_kJ_per_mol": -270.0, "CCSD_T1_diagnostic": 0.0133, "B3LYP-D4_zero_point_energy_kJ_per_mol": 122.0, "symmetry_number": 2, "searched": {"relaxations by the learned potential": 132, "constitutions ranked by DFT": 1, "forms that DFT began to relax": 1}, "its_clusters_with_outer_waters": [{"hydrogen_bonds_given_to_the_outer_waters": 0, "hydrogen_bonds_taken_from_them": 5, "ωB97M-V_charge_on_them_e": -0.41, "ωB97M-V_chemical_potential_less_that_with_no_outer_waters_kJ_per_mol": -3.3}, {"hydrogen_bonds_given_to_the_outer_waters": 0, "hydrogen_bonds_taken_from_them": 5, "ωB97M-V_charge_on_them_e": -0.39, "ωB97M-V_chemical_potential_less_that_with_no_outer_waters_kJ_per_mol": -5.6}, {"hydrogen_bonds_given_to_the_outer_waters": 0, "hydrogen_bonds_taken_from_them": 5, "ωB97M-V_charge_on_them_e": -0.4, "ωB97M-V_chemical_potential_less_that_with_no_outer_waters_kJ_per_mol": -9.1}]}, {"species": "[Bi(C₂H₃N₃)(OH)(H₂O)₄]²⁺", "spin": "singlet", "coordination_number": 6, "shape": "pentagonal pyramidal", "bonds_to_the_centre": [{"donor": "ring N (like atom 1) of C₂H₃N₃", "B3LYP-D4_lengths_Å": [2.52], "ωB97M-V_bond_orders": [0.32]}, {"donor": "OH", "B3LYP-D4_lengths_Å": [2.111], "ωB97M-V_bond_orders": [0.74]}, {"donor": "H₂O", "B3LYP-D4_lengths_Å": [2.475, 2.526, 2.56, 2.586], "ωB97M-V_bond_orders": [0.27, 0.23, 0.21, 0.19]}], "ωB97M-V_charges_e": {"Bi": 1.77, "C₂H₃N₃": 0.29, "H₂O, on average": 0.12, "OH": -0.53}, "the_ligands'_movable_protons_are_on": {"ring N (like atom 3)": 1}, "most_positive_proton": {"on": "O", "ωB97M-V_charge_e": 0.433, "B3LYP-D4_bond_length_Å": 0.972}, "ωB97M-V_levels_eV": {"highest filled": -10.704, "lowest empty": 0.553}, "ωB97M-V_dipole_D": 8.51, "ωB97M-V_SMD_solvation_energy_kJ_per_mol": -860.5, "CCSD_T1_diagnostic": 0.0138, "B3LYP-D4_zero_point_energy_kJ_per_mol": 451.7, "symmetry_number": 1, "searched": {"relaxations by the learned potential": 528, "constitutions ranked by DFT": 84, "forms that DFT began to relax": 13}, "other_forms": [{"form": "[Bi(C₂H₃N₃)(OH)(H₂O)₃]²⁺", "spin": "singlet", "shape": "square pyramidal", "donors": {"ring N (like atom 1) of C₂H₃N₃": 1, "H₂O": 3, "OH": 1}, "the_ligands'_movable_protons_are_on": {"ring N (like atom 3)": 1}, "free_energy_above_it_with_no_outer_waters_kJ_per_mol": {"ωB97M-V": -3.3, "PBE0-D3(BJ)": -5.0, "r²SCAN-D4": 0.3, "LC-ωPBE-D3(BJ)": -7.6}}, {"form": "[Bi(C₂H₃N₃)(OH)(H₂O)₅]²⁺", "spin": "singlet", "shape": "pentagonal bipyramidal", "donors": {"ring N (like atom 1) of C₂H₃N₃": 1, "H₂O": 5, "OH": 1}, "the_ligands'_movable_protons_are_on": {"ring N (like atom 3)": 1}, "free_energy_above_it_with_no_outer_waters_kJ_per_mol": {"ωB97M-V": 19.3, "PBE0-D3(BJ)": 19.1, "r²SCAN-D4": 16.1, "LC-ωPBE-D3(BJ)": 22.5}}], "B3LYP-D4_harmonic_wavenumbers_cm⁻¹": "27 40 66 82 83 92 106 112 129 137 148 160 168 178 182 184 209 213 220 250 274 368 417 441 482 507 511 540 577 620 628 679 699 882 901 907 940 982 991 1072 1124 1152 1226 1347 1439 1539 1567 1568 1574 1584 1584 3228 3286 3300 3574 3736 3739 3742 3766 3777 3813 3819 3820", "B3LYP-D4_atoms_Å": "Bi 0.000 0.000 0.000; C -3.938 -2.248 -0.433; N -3.177 -3.369 -0.551; C -1.890 -2.975 -0.434; N -1.870 -1.670 -0.251; N -3.158 -1.210 -0.251; H -5.025 -2.235 -0.486; H -1.027 -3.634 -0.486; O 2.417 0.282 0.795; O 0.523 2.492 0.447; O 1.060 -2.291 0.090; O -2.151 1.223 0.063; O -0.238 -0.154 2.092; H -3.510 -4.323 -0.701; H 2.617 1.227 0.908; H 3.067 -0.041 0.148; H 0.806 2.948 -0.364; H -0.272 2.970 0.739; H 0.925 -2.705 0.960; H 2.025 -2.237 -0.015; H -2.840 0.516 -0.076; H -2.234 1.838 -0.686; H -1.181 -0.148 2.328", "forms_compared_with_outer_waters": {"about": "Each is from its own search, and as DFT left it. Their free energies are by ωB97M-V and the learned potential's vibrations, and are unsure by about 10 kJ/mol. ", "forms": [{"form": "[Bi(C₂H₃N₃)(OH)(H₂O)₆]²⁺", "spin": "singlet", "shape": "dodecahedral", "donors": {"ring N (like atom 1) of C₂H₃N₃": 1, "H₂O": 6, "OH": 1}, "the_ligands'_movable_protons_are_on": {"ring N (like atom 3)": 1}, "free_energy_kJ_per_mol": 0}, {"form": "[Bi(C₂H₃N₃)(OH)(H₂O)₄]²⁺", "spin": "singlet", "shape": "pentagonal pyramidal", "donors": {"ring N (like atom 1) of C₂H₃N₃": 1, "H₂O": 4, "OH": 1}, "the_ligands'_movable_protons_are_on": {"ring N (like atom 3)": 1}, "free_energy_kJ_per_mol": 3}, {"form": "[Bi(C₂H₃N₃)(OH)(H₂O)₃]²⁺", "spin": "singlet", "shape": "square pyramidal", "donors": {"ring N (like atom 1) of C₂H₃N₃": 1, "H₂O": 3, "OH": 1}, "the_ligands'_movable_protons_are_on": {"ring N (like atom 3)": 1}, "free_energy_kJ_per_mol": 18}, {"form": "[Bi(C₂H₃N₃)(OH)(H₂O)₅]²⁺", "spin": "singlet", "shape": "capped trigonal prismatic", "donors": {"ring N (like atom 1) of C₂H₃N₃": 1, "H₂O": 5, "OH": 1}, "the_ligands'_movable_protons_are_on": {"ring N (like atom 3)": 1}, "free_energy_kJ_per_mol": 21}]}, "its_clusters_with_outer_waters": [{"its_form_in_this_cluster": {"form": "[Bi(C₂H₃N₃)(OH)(H₂O)₆]²⁺", "spin": "singlet", "shape": "dodecahedral", "donors": {"ring N (like atom 1) of C₂H₃N₃": 1, "H₂O": 6, "OH": 1}, "the_ligands'_movable_protons_are_on": {"ring N (like atom 3)": 1}}, "hydrogen_bonds_given_to_the_outer_waters": 14, "hydrogen_bonds_taken_from_them": 8, "ωB97M-V_charge_on_them_e": 0.33, "B3LYP-D4_bonds_to_the_centre_Å": {"ring N (like atom 1) of C₂H₃N₃": [2.443], "OH": [2.196], "H₂O": [2.481, 2.563, 2.668, 2.687, 2.835, 2.93]}, "ωB97M-V_chemical_potential_less_that_with_no_outer_waters_kJ_per_mol": -27.5}], "the_first_cluster's_B3LYP-D4_atoms_Å": "Bi 0.000 0.000 0.000; C -3.503 -2.826 0.258; N -3.314 -2.710 1.598; C -2.276 -1.864 1.754; N -1.855 -1.487 0.564; N -2.625 -2.091 -0.385; H -4.273 -3.443 -0.201; H -1.862 -1.549 2.708; O -1.459 1.374 1.598; O -2.315 1.019 -1.280; O 0.338 -0.047 -2.910; O 0.475 -2.269 -0.884; O 0.729 -0.855 1.886; O 1.131 2.367 0.584; O 2.609 0.065 -0.556; H -3.862 -3.180 2.357; H -1.136 1.214 2.524; H -2.416 1.127 1.543; H -2.125 1.921 -1.625; H -2.389 0.421 -2.054; H 0.326 0.902 -3.172; H -0.549 -0.418 -3.106; H 0.650 -2.872 -0.117; H 1.263 -2.288 -1.473; H 1.687 -0.657 1.990; H 1.730 2.589 -0.167; H 0.432 3.060 0.590; H 2.782 -0.614 -1.243; H 2.760 0.927 -1.010; O -2.202 -1.167 -2.965; H -2.399 -1.639 -2.111; H -2.843 -1.486 -3.616; O 2.441 -1.677 -2.677; H 1.735 -1.083 -3.035; H 2.875 -2.108 -3.427; O 2.651 2.566 -1.661; H 1.956 2.687 -2.356; H 3.369 3.184 -1.862; O 3.470 -0.109 2.088; H 3.346 0.009 1.121; H 3.182 0.742 2.484; O -4.010 0.829 0.835; H -3.552 0.909 -0.037; H -4.594 1.600 0.889; O -1.135 3.904 0.709; H -1.422 3.066 1.151; H -1.305 4.626 1.333; O -1.609 3.598 -1.936; H -1.475 3.866 -0.992; H -2.243 4.226 -2.312; O -0.149 0.736 3.863; H 0.590 1.378 3.832; H 0.166 0.029 3.235; O -4.728 -3.925 3.645; H -4.778 -4.892 3.572; H -5.653 -3.637 3.710; O 0.702 -3.504 1.513; H 0.734 -2.546 1.792; H 1.562 -3.873 1.762; O 0.523 2.669 -3.340; H -0.242 3.095 -2.877; H 0.563 3.070 -4.221; O 2.187 2.197 3.090; H 2.624 3.016 3.368; H 1.838 2.372 2.180"}], "run_times": ["a search by a learned potential (OrbMol-v2, with a cheap continuum), with single points by B3LYP-D4 in C-PCM water in PySCF, 4 runs (3 to 28 atoms): 18 to 773 s each on 8 vCPUs (AMD EPYC).", "relaxation of the likeliest forms by B3LYP-D4 in C-PCM water, in PySCF, 4 runs (23 to 28 atoms): 202 to 1,050 s each on 8 vCPUs (AMD EPYC, Intel Xeon).", "a search by a learned potential (OrbMol-v2, with a cheap continuum), with single points and forces by B3LYP-D4 in C-PCM water in PySCF, 3 runs (26 to 29 atoms): 463 to 1,105 s each on 8 vCPUs (AMD EPYC, Intel Xeon).", "relaxation of the likeliest forms by B3LYP-D4 in C-PCM water, in PySCF, 2 runs (3 to 7 atoms): 17 to 32 s each on 4 vCPUs (AMD EPYC).", "vibrations by B3LYP-D4 in C-PCM water, in PySCF, 2 runs (3 to 7 atoms): 5 to 80 s each on 4 vCPUs (AMD EPYC).", "def2-TZVPD single points in PySCF, in four functionals in SMD water, and in ωB97M-V also in C-PCM and a vacuum, 14 runs (3 to 28 atoms): 11 to 1,501 s each on 4 vCPUs (AMD EPYC, Intel Xeon).", "vibrations by B3LYP-D4 in C-PCM water, in PySCF, 7 runs (20 to 28 atoms): 353 to 898 s each on 16 vCPUs (AMD EPYC, Intel Xeon).", "a search of outer waters by a learned potential (OrbMol-v2, with a cheap continuum), 11 runs (43 to 65 atoms): 676 to 1,553 s each on 32 vCPUs (AMD EPYC, Intel Xeon).", "relaxation with outer waters by B3LYP-D4 in C-PCM water, in PySCF, 9 runs (43 to 64 atoms): 467 to 1,197 s each on 16 vCPUs (AMD EPYC, Intel Xeon).", "def2-TZVPD single points in PySCF, in three functionals in SMD water, 8 runs (56 to 65 atoms): 578 to 1,718 s each on 32 vCPUs (AMD EPYC, Intel Xeon).", "vibrations with outer waters by B3LYP-D4 in C-PCM water, in PySCF, 13 runs (43 to 65 atoms): 1,155 to 3,882 s each on 32 vCPUs (AMD EPYC, Intel Xeon).", "def2-TZVPD single points in PySCF, in three functionals in SMD water, 3 runs (43 atoms): 516 to 638 s each on 16 vCPUs (AMD EPYC).", "relaxation of the likeliest forms by B3LYP-D4 in C-PCM water, in PySCF (29 atoms): 723 s on 16 vCPUs (AMD EPYC).", "def2-TZVPD single points in PySCF, in four functionals in SMD water, and in ωB97M-V also in C-PCM and a vacuum (29 atoms): 740 s on 8 vCPUs (AMD EPYC).", "a search for forms with more bound waters by a learned potential (OrbMol-v2, with a cheap continuum), with single points by B3LYP-D4 in C-PCM water in PySCF (29 atoms): 204 s on 8 vCPUs (AMD EPYC).", "relaxation with outer waters by B3LYP-D4 in C-PCM water, in PySCF, 2 runs (62 to 65 atoms): 664 to 978 s each on 32 vCPUs (AMD EPYC)."]}